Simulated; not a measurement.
{"material": "amorphous La₀.₈Al₀.₂O₀.₉₁N₀.₃₉ on monolayer WS₂", "family": "amorphous insulators on monolayer channels", "design": {"channel": "WS2", "host": "La", "guest": "Al", "share": 0.2, "nitrogen": 0.3}, "what": "one cell of amorphous La₀.₈Al₀.₂O₀.₉₁N₀.₃₉", "formula": "Al8La32N16O36", "method": "Quenched from the melt with the learned potential PET-MAD, which also gave the vibrations, and relaxed with its cell in r²SCAN (our DFT code). The gap with vibrations is from one snapshot, so its difference from the gap at rest is noisy. A gap is at Γ. It passes over one filled level for every 20 anions, and up to as many empty ones that are spread over fewer than ten atoms. The optical permittivity is from r²SCAN in VASP.", "check_against_measurements": {"summary": "This method failed its check, against 20 barriers for holes by photoemission on MoS₂ and WS₂ of one or more layers. A change of insulator was 1.31 eV off (root mean square), where 0.5 was allowed and predicting no change gives 1.28. The values were 1.0 eV off, and the worst, one each of TiO₂ and ZnO, 2.5 eV. Three changes of channel on silica were 0.95 eV off, against 0.57. Six conduction edges by internal photoemission were from 0.4 eV too low to 1.4 eV too high. These figures are from before hydrogen was tethered to the anions in the melt. The channel's gap, which the barrier for electrons subtracts, is unchecked, as are the density, the permittivity and the bonds.", "properties": {}}, "caveats": ["By our own rule, a cell is partly crystallised if its cations' strongest Bragg peak is over half a perfect crystal's. Glassy ones have 0.15 to 0.4 of it, and some lie between.", "The hybrid's gaps of these glasses can miss those of real films by about 2 eV either way. Silica's is 9.9 eV against a measured 8.9 (Afanas'ev and Stesmans, 2000)."], "quench_ps": 14.7, "partly_crystallised": false, "density_g_cm3": 5.77, "optical_permittivity_zz": 4.83, "gap_ev": {"r2scan": 2.591, "hse06": 3.321, "dielectric_dependent_pbe0": 3.731, "dielectric_dependent_pbe0_with_vibrations": 3.489}, "cations": {"Al": {"anions_around": 4.0, "median_bond_angstrom": 1.842}, "La": {"anions_around": 5.844, "median_bond_angstrom": 2.465}}, "largest_force_left_ev_angstrom": 0.037, "structure_from_learned_potential": {"lattice_angstrom": [[11.539, 0.0, 0.0], [0.0, 11.539, 0.0], [0.0, 0.0, 11.539]], "sites_fractional": [["La", 0.4318, 0.1019, 0.0791], ["La", 0.7092, 0.1177, 0.7288], ["N", 0.0661, 0.0986, 0.0608], ["N", 0.8701, 0.3071, 0.0892], ["La", 0.1796, 0.1363, 0.8705], ["O", 0.8585, 0.5905, 0.1917], ["La", 0.7553, 0.8562, 0.9385], ["O", 0.8553, 0.5201, 0.8633], ["Al", 0.0853, 0.791, 0.3895], ["La", 0.2212, 0.3779, 0.6637], ["O", 0.3172, 0.9987, 0.9374], ["N", 0.4055, 0.7233, 0.9382], ["La", 0.0191, 0.0436, 0.2647], ["La", 0.4958, 0.336, 0.8508], ["O", 0.3686, 0.3231, 0.5197], ["N", 0.0961, 0.5544, 0.6689], ["O", 0.5758, 0.9987, 0.595], ["Al", 0.1537, 0.6479, 0.5513], ["N", 0.6658, 0.7046, 0.0367], ["N", 0.3916, 0.1577, 0.2846], ["La", 0.2473, 0.8268, 0.0351], ["N", 0.8613, 0.9993, 0.6158], ["O", 0.2129, 0.7769, 0.782], ["N", 0.6112, 0.2581, 0.1702], ["N", 0.0332, 0.8378, 0.9815], ["O", 0.5503, 0.4914, 0.9946], ["N", 0.0949, 0.625, 0.3947], ["O", 0.945, 0.854, 0.3577], ["La", 0.8786, 0.7972, 0.553], ["O", 0.8513, 0.2815, 0.6523], ["Al", 0.552, 0.1609, 0.2915], ["La", 0.4795, 0.4099, 0.182], ["La", 0.0077, 0.1455, 0.5657], ["La", 0.9701, 0.7601, 0.1562], ["La", 0.2356, 0.4546, 0.0189], ["Al", 0.9387, 0.9491, 0.7499], ["N", 0.6139, 0.0111, 0.9121], ["N", 0.8791, 0.7946, 0.7649], ["O", 0.1019, 0.6028, 0.08], ["La", 0.3647, 0.634, 0.7561], ["O", 0.3328, 0.2118, 0.7561], ["La", 0.0333, 0.485, 0.2537], ["La", 0.7584, 0.4981, 0.0411], ["O", 0.8837, 0.1364, 0.3787], ["O", 0.0904, 0.99, 0.7263], ["O", 0.0773, 0.2516, 0.736], ["O", 0.3886, 0.9228, 0.1547], ["O", 0.0725, 0.2789, 0.2311], ["O", 0.8741, 0.4479, 0.3823], ["La", 0.9105, 0.3203, 0.8488], ["Al", 0.1888, 0.8803, 0.6683], ["O", 0.3169, 0.4585, 0.8349], ["O", 0.095, 0.3333, 0.5012], ["O", 0.6208, 0.2073, 0.4238], ["O", 0.8592, 0.9563, 0.1007], ["O", 0.4225, 0.801, 0.3653], ["N", 0.1639, 0.8386, 0.2559], ["La", 0.2368, 0.2783, 0.3545], ["O", 0.5581, 0.2388, 0.6741], ["Al", 0.5148, 0.6446, 0.0249], ["La", 0.5164, 0.8109, 0.5385], ["O", 0.8958, 0.0371, 0.8723], ["Al", 0.0216, 0.2505, 0.0889], ["La", 0.5571, 0.3845, 0.5326], ["La", 0.7403, 0.6084, 0.3616], ["O", 0.5446, 0.4889, 0.7109], ["La", 0.0322, 0.6784, 0.8389], ["O", 0.7816, 0.5982, 0.5697], ["O", 0.3316, 0.9378, 0.6373], ["O", 0.5545, 0.7446, 0.7257], ["La", 0.6998, 0.6102, 0.751], ["N", 0.1125, 0.8082, 0.5478], ["La", 0.3046, 0.6409, 0.3233], ["N", 0.6212, 0.0232, 0.2461], ["La", 0.459, 0.9056, 0.8284], ["O", 0.6089, 0.4622, 0.3458], ["O", 0.0942, 0.3257, 0.9722], ["O", 0.1526, 0.0898, 0.4104], ["O", 0.2715, 0.4521, 0.2374], ["La", 0.942, 0.4527, 0.5697], ["La", 0.5689, 0.8315, 0.2151], ["La", 0.7246, 0.012, 0.4302], ["La", 0.3075, 0.9638, 0.3365], ["N", 0.6784, 0.8011, 0.4147], ["Al", 0.9768, 0.9852, 0.9997], ["O", 0.4531, 0.628, 0.1697], ["O", 0.376, 0.2955, 0.025], ["O", 0.3109, 0.6273, 0.5391], ["La", 0.7321, 0.1392, 0.0529], ["La", 0.7824, 0.2936, 0.2996], ["O", 0.7128, 0.2637, 0.881], ["La", 0.4136, 0.1274, 0.5931]]}, "structure_after_r2scan": {"lattice_angstrom": [[11.638, 0.121, 0.287], [0.121, 11.739, -0.066], [0.287, -0.066, 11.512]], "sites_fractional": [["La", 0.4294, 0.1051, 0.0786], ["La", 0.7028, 0.1108, 0.7418], ["N", 0.0681, 0.0955, 0.0733], ["N", 0.8774, 0.3061, 0.1147], ["La", 0.1784, 0.1236, 0.8595], ["O", 0.8356, 0.6003, 0.1891], ["La", 0.7789, 0.8569, 0.9437], ["O", 0.8474, 0.5074, 0.8668], ["Al", 0.0805, 0.7835, 0.3889], ["La", 0.2143, 0.3721, 0.6663], ["O", 0.3283, 0.0008, 0.9328], ["N", 0.3792, 0.6961, 0.9532], ["La", 0.0074, 0.0258, 0.2668], ["La", 0.4871, 0.341, 0.8516], ["O", 0.3634, 0.3197, 0.5214], ["N", 0.1031, 0.5583, 0.6683], ["O", 0.5727, 0.9932, 0.6104], ["Al", 0.1572, 0.6483, 0.5464], ["N", 0.6331, 0.7291, 0.9632], ["N", 0.3901, 0.1526, 0.2867], ["La", 0.2479, 0.8391, 0.0402], ["N", 0.8603, 0.0093, 0.6237], ["O", 0.2274, 0.7891, 0.7555], ["N", 0.6152, 0.2582, 0.181], ["N", 0.0439, 0.8383, 0.9878], ["O", 0.5651, 0.4922, 0.9862], ["N", 0.0965, 0.6225, 0.3947], ["O", 0.9395, 0.84, 0.3589], ["La", 0.8724, 0.8027, 0.5654], ["O", 0.8569, 0.2971, 0.646], ["Al", 0.5484, 0.1583, 0.2943], ["La", 0.4903, 0.4156, 0.1821], ["La", 0.9978, 0.1574, 0.5541], ["La", 0.9767, 0.748, 0.1574], ["La", 0.2246, 0.4361, 0.0286], ["Al", 0.9489, 0.9615, 0.7461], ["N", 0.6345, 0.0044, 0.9208], ["N", 0.8986, 0.809, 0.7681], ["O", 0.0911, 0.588, 0.0954], ["La", 0.3549, 0.6263, 0.7567], ["O", 0.3265, 0.2107, 0.7567], ["La", 0.0247, 0.4845, 0.2657], ["La", 0.768, 0.4725, 0.0485], ["O", 0.8744, 0.1363, 0.3772], ["O", 0.0977, 0.9929, 0.713], ["O", 0.077, 0.2418, 0.7229], ["O", 0.3961, 0.9239, 0.1484], ["O", 0.1156, 0.3178, 0.189], ["O", 0.864, 0.4533, 0.3913], ["La", 0.9119, 0.3102, 0.8393], ["Al", 0.1912, 0.8856, 0.6428], ["O", 0.307, 0.4504, 0.8369], ["O", 0.0895, 0.3424, 0.4911], ["O", 0.6027, 0.1993, 0.4326], ["O", 0.8661, 0.9553, 0.1091], ["O", 0.419, 0.8056, 0.3571], ["N", 0.1635, 0.8353, 0.2567], ["La", 0.239, 0.2829, 0.3484], ["O", 0.5605, 0.2394, 0.6834], ["Al", 0.511, 0.6392, 0.0185], ["La", 0.4937, 0.8152, 0.5396], ["O", 0.917, 0.0404, 0.8795], ["Al", 0.0287, 0.2496, 0.0879], ["La", 0.5481, 0.3814, 0.537], ["La", 0.7302, 0.6142, 0.3748], ["O", 0.5346, 0.4884, 0.713], ["La", 0.0497, 0.6945, 0.826], ["O", 0.783, 0.6144, 0.5841], ["O", 0.3161, 0.9497, 0.5724], ["O", 0.5313, 0.7349, 0.7189], ["La", 0.6805, 0.6065, 0.7727], ["N", 0.1035, 0.8039, 0.5448], ["La", 0.3074, 0.6474, 0.3144], ["N", 0.6236, 0.0232, 0.2513], ["La", 0.4919, 0.8729, 0.8673], ["O", 0.6111, 0.4593, 0.3566], ["O", 0.0893, 0.3074, 0.9538], ["O", 0.1391, 0.1012, 0.3915], ["O", 0.2973, 0.4596, 0.2415], ["La", 0.9402, 0.4678, 0.5749], ["La", 0.5691, 0.8354, 0.2166], ["La", 0.7149, 0.0069, 0.4336], ["La", 0.2987, 0.9674, 0.3419], ["N", 0.6639, 0.8069, 0.4146], ["Al", 0.9855, 0.9848, 0.0071], ["O", 0.4957, 0.63, 0.1751], ["O", 0.3852, 0.302, 0.0326], ["O", 0.3137, 0.6369, 0.5267], ["La", 0.7378, 0.135, 0.0648], ["La", 0.7721, 0.2964, 0.3141], ["O", 0.7233, 0.2546, 0.8949], ["La", 0.4213, 0.1273, 0.5946]]}, "run_times": ["r²SCAN and HSE06 on the channel in our DFT code, 2 runs (3 to 12 atoms): 22 to 28 s each on 16 vCPUs (AMD EPYC, Intel Xeon).", "melt, quench and vibrations of the glass with PET-MAD, 6 runs (92 atoms): 1,746 to 2,002 s each on 4 vCPUs (AMD EPYC).", "r²SCAN relaxation of the glass in our DFT code, 6 runs (92 atoms): 247 to 709 s each on 16 vCPUs (AMD EPYC, Intel Xeon).", "levels of the glass in our DFT code, once with HSE06 and twice with dielectric-dependent PBE0, 6 runs (92 atoms): 242 to 425 s each on 16 vCPUs (AMD EPYC).", "melt and quench of the film with PET-MAD, 16 runs (115 atoms): 1,530 to 2,993 s each on 4 vCPUs (AMD EPYC).", "relaxation of the sheet on the film with PET-MAD and D3, 16 runs (151 atoms): 333 to 704 s each on 4 vCPUs (AMD EPYC).", "r²SCAN+rVV10 relaxation of the stack in our DFT code, 16 runs (151 atoms): 85 to 222 s each on 16 vCPUs (AMD EPYC)."]}